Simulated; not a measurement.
{"formula": "K3MnSc3Te8", "space_group": "R-3m", "property": "magnetocrystalline anisotropy and orbital moments", "method": {"name": "r²SCAN with spin–orbit coupling, in the projected form, by second variation, summed by tetrahedra", "program": "dft", "known_error": "On 20 ferromagnetic metals in our tests, given their measured structures and orders, it had the measured easy direction for 16 and the anisotropy constant within a factor of two for 10, but another order can reverse its sign. r²SCAN has no unique form for spins that can tilt. On 60 random magnets with small cells, in the DFT code but with smearing, older PAW data and coarser k-meshes, the spin–orbit part in its multicollinear form, which we trust less, differed from the projected form's by a median of 21%, and had the other sign for 6. In the projected form, second variation came within 10% of self-consistent runs for 56 of the 58 of those that had both."}, "notes": ["The anisotropy is for 0 K, and includes the dipolar energy. We haven't tested the orbital moments against measurements.", "An element's sites are numbered as they come in the structure.", "The remaining notes are on the crystal's structure and ground state.", "r²SCAN+rVV10 can give a metal moments that are too large, or that the real one lacks, and can choose the wrong order."], "structure": {"cell": {"a": 8.29, "c": 24.917}, "sites": [["K", "9d", 0.5, 0, 0.5], ["Mn", "3a", 0, 0, 0], ["Sc", "9e", 0.5, 0, 0], ["Te", "6c", 0, 0, 0.2661], ["Te", "18h", 0.1623, 0.8377, 0.0648]], "relaxed_in": "r²SCAN+rVV10", "starting_structure": "a calculated one from the Alexandria database"}, "values": {"anisotropy_constant_MJ_per_m3": -0.17, "anisotropy_energy_meV_per_magnetic_atom": -0.51, "easy_plane_at_right_angles_to": "c", "direction_is_clear_of_the_k_point_error": true, "spin_magnetisation_T": 0.08, "orbital_moments_μB": {"spins along c": {"Mn": 0.055, "Sc": 0.004, "Te2": 0.023}, "spins along a": {"Mn": 0.05, "Sc": 0.002, "Te2": 0.021}}}, "ground_state": {"method": "r²SCAN+rVV10", "program": "dft", "energy_above_hull_meV_per_atom": 52, "magnetic_order": "ferromagnetic"}, "notes_on_the_results": {"notes": ["Spin–orbit coupling is added to the collinear state by second variation. In r²SCAN the spin moments within atomic spheres are Mn 3.93, Te2 −0.08 μB.", "The spins lie in the plane at right angles to c. Along c they cost 0.51 meV per magnetic atom more, so K = −0.167 MJ/m³, to within about 0.047 from the k-points and how they are summed.", "In meV per magnetic atom, the energy along a less that along c is made of −0.43 from spin–orbit coupling in second variation with smearing, −0.08 from removing the smearing and +0.00 from the dipolar fields between the atoms (without a sample's shape). Half the change in each element's spin–orbit energy is K +0.00, Mn −0.13, Sc +0.00, Te +0.12. That splits what two elements cause together equally between them, and would add up to the first part if second order were exact. Here the shares add up to +0.00, which is far from it, so they are at best a rough guide to which element causes the anisotropy.", "Orbital moments are means over a site's atoms, projected on orthogonalised (Löwdin) atomic orbitals, in second variation, and positive where parallel to the atom's spin.", "The anisotropy field 2|K|/M would be 5.4 T, but no field, magnetic hardness or energy product is given as a value where μ₀M is under 0.2 T.", "The dipolar part is summed over the spin density of the run without spin–orbit coupling. It leaves out each atom's field on itself, taking an atom to be all the points that lie nearest to it.", "In its projected form, r²SCAN sees the spin density only along the direction that is being tested, so a tilt of the spins away from that direction has no exchange field.", "By the DFT code's own check, second variation's spin–orbit part may be off even in sign, through terms of higher order in the coupling or too coarse a k-mesh.", "The finest k-mesh has 864 points. The directions' energies are summed on it by tetrahedra, which have no smearing but converge more slowly with the k-mesh. The density, the spin and orbital moments and the elements' shares have a Gaussian smearing of 0.1 eV. The PAW data and the cutoff, of 528 eV, are the defaults of the DFT code.", "The remaining notes are on the crystal's structure and ground state.", "The ground state's Fermi level lies about 0.8 eV below a gap of about 0.4 eV, with 2 holes between them for every 15 atoms."]}, "run_times": {"this_property": ["r²SCAN single point (15 atoms, 108 k-points, spin-polarised): 34 s on 8 vCPUs (Intel Xeon).", "NumPy and SciPy, dipolar sum over the spin density: 14 s on 8 vCPUs (Intel Xeon).", "r²SCAN single point with force-theorem magnetic anisotropy, continued from the converged state (15 atoms, 108 k-points, 864-point k-mesh for the non-self-consistent bands, spin-polarised): 3.8 min on 8 vCPUs (Intel Xeon).", "Together these used 37 vCPU-minutes."]}}